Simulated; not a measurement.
{"formula": "Na2Ba6Cr2Ru2O17", "space_group": "P6_3/mmc", "property": "Mössbauer parameters", "of": {"nucleus": "99Ru"}, "method": {"name": "r²SCAN", "program": "dft", "known_error": "In our tests its isomer shifts missed 11 measured ones by 0.06 mm/s on average, of a range of 1.9."}, "notes": ["The parameters are for atoms at rest. Velocities are for the γ ray of 89.4 keV. The coupling is eQVzz, for the excited level's tabulated quadrupole moment Q of +231 mb (Stone, IAEA, INDC(NDS)-0833, 2021).", "The hyperfine field rests on the calculated magnetic order, leaves out its orbital and dipolar parts, which can be as large, and isn't given as a value. In our tests on two oxides, with parallel spins, it was 0.9 and 2.9 times the measured one.", "The isomer shift is against Ru metal, from the density at the nucleus by a straight line that is fitted to the measured shifts of 11 sites. Four of those are complex ions, which we calculated in salts of our own choice. We haven't compared this nucleus's calculated couplings with measured ones.", "The gradients are those of the magnetic state, whose order, uneven filling of the orbitals or slight distortion can give a site a gradient or an asymmetry that the structure's symmetry forbids.", "The gradient at Ru depends on how its open d shell is filled, which spin–orbit coupling, left out here, can change. In our tests on four salts of Fe with nearly degenerate d orbitals, the splittings were mostly 1.6 to 3 times too large.", "The remaining notes are on the crystal's structure and ground state.", "r²SCAN can choose the wrong magnetic order, or give one to a crystal that really has none."], "caution": "The crystal's structure or ground state is in some doubt; see the notes after the results.", "values": {"sites": {"Ru": {"isomer_shift_mm_per_s": 0.09, "quadrupole_coupling_mm_per_s": -0.12, "Vzz_1e21_V_per_m2": -1.55, "asymmetry": 0.12, "Vzz_axis": "along c", "contact_hyperfine_field_T": null}}}, "structure": {"cell": {"a": 5.836, "c": 29.645}, "sites": [["Na", "4e", 0, 0, 0.1244], ["Ba", "2a", 0, 0, 0], ["Ba", "2b", 0, 0, 0.25], ["Ba", "4f", "1/3", "2/3", 0.0928], ["Ba", "4f", "1/3", "2/3", 0.6789], ["Cr", "4f", "1/3", "2/3", 0.5523], ["Ru", "4f", "1/3", "2/3", 0.2046], ["O", "4f", "1/3", "2/3", 0.0042], ["O", "6h", 0.4875, -0.025, 0.25], ["O", "12k", 0.1774, 0.3548, 0.1702], ["O", "12k", 0.1764, 0.3528, 0.5732]], "relaxed_in": "r²SCAN", "starting_structure": "a measured one from the Crystallography Open Database"}, "ground_state": {"method": "r²SCAN", "program": "dft", "energy_above_hull_meV_per_atom": 0, "magnetic_order": "antiferromagnetic"}, "notes_on_the_results": {"notes": ["At Ru the calculation gives a contact hyperfine field of size 46.4 T.", "By Löwdin's projections, Ru's d orbitals hold 6.05 electrons, and dxy + dx²−y² − (dxz + dyz)/2 − dz² is −0.01, with z along the axis of Vzz. These counts move charge from anions to cations, so they compare only between sites with like neighbours, and to about 0.03 electron. A positive imbalance makes Vzz more positive, but uneven p orbitals, which aren't counted, often outweigh it.", "The remaining notes are on the crystal's structure and ground state.", "In its magnetic order, a distortion shifts atoms by up to 0.05 Å, which is averaged out in the structure that is given.", "Without a U, the gap in r²SCAN of a compound with moments on an open d shell can be several times too narrow.", "The ground state leaves out spin–orbit coupling, which is strong on Ru, and can change or remove the moments, and with them the order and any gap."]}, "run_times": {"this_property": ["r²SCAN single point with electric field gradients (116 atoms, 48 k-points, spin-polarised): 10 min on 32 vCPUs (AMD EPYC).", "r²SCAN single point (116 atoms, 48 k-points, spin-polarised): 13 min on 32 vCPUs (AMD EPYC).", "Together these used 13 vCPU-hours."]}}